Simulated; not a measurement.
{"formula": "DyTi2Ga4", "space_group": "I4/mmm", "property": "Bader charges", "method": {"name": "r²SCAN, with Bader's analysis of the density", "program": "our DFT code", "known_error": "In our tests on ten compounds of lanthanides with 4f in the core, our DFT code's charge on the lanthanide was 0.03 to 0.08 e higher than VASP's, and no other element's differed by more."}, "notes": ["A Bader charge is not an oxidation state: in a salt it's usually smaller, and in an alloy it also counts how the atoms share the space.", "Our own script averages the atoms' charges, and gives any maximum of the density on a bond between two like atoms of a non-metal or metalloid to those atoms.", "Electrons between the atoms, as in an electride, count as an atom's unless the density has a maximum there.", "The remaining notes are on the crystal's structure and ground state.", "Dy is calculated as trivalent, with its 4f electrons held in the core, so their moment and levels are left out. Its PAW file is pslibrary's, regenerated with an added f projector that was set by agreement with VASP.", "r²SCAN can give a metal moments that are too large, or that the real one lacks, and can choose the wrong order."], "structure": {"cell": {"a": 6.671, "c": 5.54}, "sites": [["Dy", "2a", 0, 0, 0], ["Ti", "4d", 0, 0.5, 0.25], ["Ga", "8h", 0.3056, 0.3056, 0]], "relaxed_in": "r²SCAN", "starting_structure": "a calculated one from the Materials Project"}, "values": {"mean_charges_e": {"Dy": 1.46, "Ti": 1.03, "Ga": -0.88}, "mean_basin_volumes_Å3": {"Dy": 17.0, "Ti": 12.4, "Ga": 20.4}}, "ground_state": {"method": "r²SCAN", "program": "our DFT code", "energy_above_hull_meV_per_atom": 20, "magnetic_order_without_4f_moments": "antiferromagnetic"}, "run_times": {"this_property": ["Our DFT code, r²SCAN single point with Bader charges (14 atoms, 360 k-points, spin-polarised): 41 s on 16 vCPUs (AMD EPYC)."]}}